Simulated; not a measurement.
{"formula": "Ti6N", "space_group": "P-31m", "property": "plasma frequency and Fermi velocity", "method": {"name": "r²SCAN", "program": "The DFT code and BoltzTraP2 26.3.1", "known_error": "In our tests on 28 metals, its plasma frequencies missed the measured ones by 13% in the median and were mostly too high, most of all in the magnets Fe and FeSn, at 1.7 and 2.6 times the measured."}, "notes": ["BoltzTraP2 interpolated the bands from 252 irreducible k-points. The sums over the Fermi surface are at 300 K, without spin–orbit coupling. The plasma frequency is Drude's, unscreened. All electrons are taken to have one mean free path λ, which isn't calculated. Correlations that make electrons heavier are left out."], "structure": {"cell": {"a": 5.114, "c": 4.752}, "sites": [["Ti", "6k", 0.3269, 0, 0.2587], ["N", "1a", 0, 0, 0]], "relaxed_in": "r²SCAN", "starting_structure": "a calculated one, made by putting other elements into a structure from the Materials Project or the Crystallography Open Database and relaxing it with the learned potential PET-OMat"}, "values": {"plasma_frequency_eV": 2.25, "rms_fermi_velocity_1e5_m_per_s": 1.97, "resistivity_times_mean_free_path_1e-16_ohm_m2": 21.0, "lowest_plasma_frequency_eV": 2.06, "highest_plasma_frequency_eV": 2.58, "resistivity_times_mean_free_path_along_best_axis_1e-16_ohm_m2": 15.4, "resistivity_times_mean_free_path_along_worst_axis_1e-16_ohm_m2": 25.8}, "ground_state": {"method": "r²SCAN", "program": "dft", "energy_above_hull_meV_per_atom": 22, "magnetic_order": "none"}, "notes_on_the_results": {"notes": ["The plasma frequency is 2.06 eV in the ab plane and 2.58 along c, with a root mean square of 2.25.", "The resistivity times λ is 25.8 × 10⁻¹⁶ Ω m² in the ab plane and 15.4 along c, with a harmonic mean of 21.0."]}, "run_times": {"this_property": ["r²SCAN single point with band energies (7 atoms, 8×8×8 k-mesh, bands at 95 k-points): 13 s on 4 vCPUs (AMD EPYC).", "r²SCAN single point with band energies, 2 runs (7 atoms, 8×8×8 k-mesh): 7 s (bands at 252 k-points) and 10 s (bands at 320 k-points) on 16 vCPUs (AMD EPYC).", "BoltzTraP2, band interpolation and Boltzmann transport, 2 runs (7 atoms, 7 bands): 3 s (95 irreducible k-points) and 3 s (252 irreducible k-points) on 4 vCPUs (Intel Xeon).", "Together these used 5.8 vCPU-minutes."]}}